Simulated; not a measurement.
{"formula": "NbCoNiB2", "space_group": "I-4m2", "property": "orbital make-up of the electronic states", "method": {"name": "r²SCAN, with Löwdin's projections of the states", "program": "our DFT code", "known_error": "In our tests on 61 crystals, our DFT code and VASP agreed within 0.05 eV on a centre and 1 point on a share nine times in ten, but another choice of orbitals often changes a share by 10 to 60% of itself, and typically moves a centre by 0.1 eV, or by 0.3 for an early metal's d and 0.7 for a metal's p."}, "notes": ["Our DFT code projects the states on free atoms' orbitals, made orthogonal by Löwdin's method, and our own script averages over energy, so counts and shares are approximate.", "A shell's centre is the mean energy of the middle 80% of its filled states, over all its element's atoms, and its marks are the means around their 10% and 90% points. Its count includes its share of the bonds, so a formally empty shell has one too.", "Energies are from the Fermi level, and states are counted down to −12 eV, or −17 for Nb 4d and B 2p. A shell may have gaps between its marks, so its centre is a mean and needn't be a level. Weight in a distant band can pull a mark far out, and the centre too.", "Densities of states are of both spins, and are converged to about 5%, except beside narrow peaks and in dips. Those at the Fermi level are averaged over about 0.1 eV, so beside a steep edge they take in its tail.", "The rest of the states lies in shells that aren't named, such as most elements' outer s, or in no orbital, as between the atoms. Most metals' empty p shells aren't projected on, so their neighbours' counts and shares take in part of that weight.", "The remaining notes are on the crystal's structure and ground state.", "r²SCAN puts the magnetic metals Cr, Fe and Co too low in energy beside many of their compounds, so one that has been made can seem unstable, most of all where that element is among its competing phases."], "structure": {"cell": {"a": 3.333, "c": 8.621}, "sites": [["Nb", "2a", 0, 0, 0], ["Co", "2c", 0, 0.5, 0.25], ["Ni", "2d", 0, 0.5, 0.75], ["B", "4e", 0, 0, 0.3951]], "relaxed_in": "r²SCAN", "starting_structure": "a calculated one from the Open Quantum Materials Database"}, "values": {"filled_shells": {"Nb 4d": {"electrons_per_atom": 4.1, "centre_eV": -3.49, "lower_mark_eV": -8.0, "upper_mark_eV": -0.6}, "Co 3d": {"electrons_per_atom": 7.8, "centre_eV": -2.29, "lower_mark_eV": -4.9, "upper_mark_eV": -0.7}, "Ni 3d": {"electrons_per_atom": 8.7, "centre_eV": -3.02, "lower_mark_eV": -5.1, "upper_mark_eV": -1.1}, "B 2p": {"electrons_per_atom": 2.7, "centre_eV": -4.46, "lower_mark_eV": -7.7, "upper_mark_eV": -1.5}}, "states_at_the_fermi_level_per_eV_per_atom": 0.41, "mean_states_per_eV_per_atom_in_ranges_from_the_fermi_level": {"−1.5 to 0 eV": 0.85, "−0.3 to 0 eV": 0.43, "0 to 0.3 eV": 0.42, "0 to 1.5 eV": 0.5}, "shares_at_the_fermi_level_percent": {"Nb 4d": 32, "Co 3d": 32, "Ni 3d": 19, "B 2p": 12, "the rest": 5}, "states_at_the_fermi_level_per_eV_per_atom_of_its_element": {"Nb 4d": 0.66, "Co 3d": 0.65, "Ni 3d": 0.39, "B 2p": 0.12}}, "ground_state": {"method": "r²SCAN", "program": "our DFT code", "energy_above_hull_meV_per_atom": 18, "magnetic_order": "none"}, "notes_on_the_results": {"notes": ["Within 1.5 eV of the Fermi level the density of states, per eV and atom and averaged over about 0.1 eV, is highest (1.63) at −1.30 eV. It stays above half of that from −1.48 to −0.73 eV. Within 1.5 eV of the Fermi level it is lowest (0.28) at the upper end of that range."]}, "run_times": {"this_property": ["Our DFT code, r²SCAN single point with density of states (5 atoms, 11×11×11 k-mesh, 21×21×21 k-mesh for the density of states): 40 s on 4 vCPUs (AMD EPYC)."]}}